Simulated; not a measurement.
{"formula": "Na3Pu2F8", "space_group": "Cmmm", "property": "relaxed structure and formation energy", "method": {"name": "r²SCAN+U (U = 1 eV on Pu)", "program": "dft", "known_error": "On 18 oxides and halides of Np and Pu in our tests, each left out of the fit of its elements' energies, it missed measured formation enthalpies by 0.04 eV per atom on average, but, partly against estimated enthalpies, it put some halides 0.05 to 0.27 too low."}, "notes": ["A learned potential took the relaxation's first steps, and DFT finished it. No distortion of lower symmetry was looked for, except any that an order of spins or orbitals brings, so the crystal may be unstable against one.", "The values with spin–orbit coupling rest on a further run, with no atom moved and the spins started along c. All the others leave it out.", "The hull is built from a list of measured and predicted phases of these elements, in the same method. Most of those were relaxed by a learned potential and then loosely by DFT, which in a few left the potential's cell as it was.", "The energies of the metals with a U, and of O₂, F₂ and Cl₂, each have a shift that is fitted to measured formation enthalpies.", "The density takes Pu's mass number as 244.", "The states at the Fermi level are averaged over about 0.1 eV.", "A label such as Na1 counts that element's sites, in the structure's order.", "The formation energy is relative to bcc Na, Pu's fitted energy and F₂'s fitted energy.", "Our list of phases has no other structure of this formula, so none was compared.", "The moments on plutonium are the spins alone, without the orbital moment, which opposes the spin and is usually as large or larger. The real moments on plutonium, and their order, may be quite different, and in many such metals they vanish. With five 5f electrons plutonium's real moment is about 1 μB at most, and with six it is zero, so a larger spin here doesn't mean a larger real moment.", "Plutonium has no stable isotope, so this crystal is radioactive.", "The formation energy isn't corrected for spin–orbit coupling.", "r²SCAN+U can choose the wrong magnetic order, or give one to a crystal that really has none."], "caution": "Some of these results are doubtful; see the notes after them.", "structure": {"cell": {"a": 7.999, "b": 11.516, "c": 3.952}, "sites": [["Na", "2a", 0, 0, 0], ["Na", "4h", 0.2733, 0, 0.5], ["Pu", "4i", 0, 0.2631, 0], ["F", "4j", 0, 0.1249, 0.5], ["F", "4j", 0, 0.3787, 0.5], ["F", "8p", 0.2385, 0.1234, 0]], "relaxed_in": "r²SCAN+U (U = 1 eV on Pu)", "before_relaxation": {"source": "a calculated one from the Alexandria database", "space_group": "Cmmm", "cell": {"a": 8.021, "b": 11.718, "c": 4.001}, "sites": [["Na", "2a", 0, 0, 0], ["Na", "4h", 0.2762, 0, 0.5], ["Pu", "4i", 0, 0.2622, 0], ["F", "4j", 0, 0.1254, 0.5], ["F", "4j", 0, 0.3758, 0.5], ["F", "8p", 0.24, 0.1251, 0]]}}, "values": {"formation_energy_eV_per_atom": -3.463, "energy_above_hull_meV_per_atom": 72, "band_gap_eV": 0.0, "states_at_fermi_level_per_eV_per_atom": 0.41, "unenhanced_sommerfeld_coefficient_mJ_per_K2_per_mol_of_atoms": 0.98, "density_g_per_cm3": 6.47, "volume_Å3_per_atom": 14.0, "magnetic_order": "ferromagnetic", "kind_of_order_is_decided_in_this_method": false, "net_moment_μB_per_formula_unit": 11.0, "band_gap_with_spin_orbit_eV": 0.0, "states_at_fermi_level_with_spin_orbit_per_eV_per_atom": 0.38, "dimensions_of_bonding": 3, "is_polar": false, "nearest_neighbours_Å": {"Na–F": 2.29, "Pu–F": 2.38}, "neighbours": {"Na1": "8 F (4 at 2.38 and 4 at 2.44 Å) [NaF₈ cube]", "Na2": "8 F (2 at 2.29, 4 at 2.45 and 2 at 2.62 Å) [NaF₈ cube]", "Pu": "8 F at 2.38 to 2.54 Å [PuF₈ cube]", "F1": "4 Na (2 at 2.44 and 2 at 2.62 Å) and 2 Pu at 2.54 Å", "F2": "2 Na at 2.29 Å and 2 Pu at 2.38 Å", "F3": "3 Na (1 at 2.38 and 2 at 2.45 Å) and 2 Pu at 2.47 and 2.50 Å"}, "shortest_distances_of_other_pairs_Å": {"Na–Na": 2.95, "Na–Pu": 3.03, "Pu–Pu": 3.95}, "lowest_mixture_of_other_formulas": [{"formula": "PuF3", "space_group": "P6_3cm", "share_of_atoms": 0.513, "formation_energy_eV_per_atom": -4.229, "structure_is_by_analogy": true}, {"formula": "NaF", "space_group": "Fm-3m", "share_of_atoms": 0.462, "formation_energy_eV_per_atom": -2.962, "structure_is_from": "the Materials Project"}, {"formula": "Pu", "share_of_atoms": 0.026}], "energy_above_that_mixture_meV_per_atom": 72}, "notes_on_the_results": {"notes": ["Through its 8 F, Na1 shares faces with 4 Na and 2 Pu, edges with 2 Na, and corners with 8 Pu. Through its 8 F, Na2 shares faces with 2 Na, and edges with 4 Na and 8 Pu. Through its 8 F, Pu shares a face with 1 Na, edges with 8 Na and 4 Pu, and corners with 4 Na.", "The lowest calculated mixture of competing phases rests on the fitted energy of Pu, with which that metal's compounds can be off by 1 eV for each of its atoms. Alloys and other metal-rich compounds of Pu are left out in r²SCAN+U, and one of them might lower the mixture.", "The magnetic order is undecided, since the lowest states are too close to rank with confidence.", "Occupations of the f shells' natural orbitals, out of 1 for each spin, with U = 1 eV on Pu: Pu, majority 1.00 × 3, 0.99 × 2, 0.50, 0.04 and minority 0.03, 0.01 × 6. These 5f orbitals are found without spin–orbit coupling, which would mix them, so the real states are combinations of them.", "The electrons with a U may settle in several states, and this is the lowest that a search found in this cell.", "The crystal comes out as a metal with its U, which suits insulators: a U favours moments, and an order of charges or orbitals that would open a gap can be missed."]}, "run_times": {"relaxation_and_ground_state": ["The learned potential PET-OMat, first guess at the structure, which DFT may not use (13 atoms): 8 s on 4 vCPUs (Intel Xeon).", "r²SCAN+U single point, 7 runs (13 atoms, spin-polarised): from 23 s (32 k-points, light settings) to 1.7 min (96 k-points, light settings) on 4 vCPUs, summing to 6.1 min.", "r²SCAN+U single point, 15 runs (spin-polarised): from 10 s (26 atoms, 48 k-points, light settings) to 15 min (52 atoms, 180 k-points) on 16 vCPUs, summing to 24 min.", "r²SCAN+U search for the lowest filling of the orbitals, 2 runs (13 atoms, 12 k-points, spin-polarised, light settings): 23 s each on 4 vCPUs (Intel Xeon).", "r²SCAN+U relaxation (13 atoms, 224 k-points, spin-polarised, 7 steps): 85 s on 16 vCPUs (Intel Xeon).", "r²SCAN+U single point with band energies, 2 runs (13 atoms, 720 k-points, spin-polarised): 61 s (bands at 8 k-points) and 1.9 min (bands at 198 k-points) on 16 vCPUs (Intel Xeon).", "r²SCAN+U single point with density of states (13 atoms, 96 k-points, 768-point k-mesh for the density of states, spin-polarised): 36 s on 16 vCPUs (Intel Xeon).", "r²SCAN+U+SOC single point with density of states (13 atoms, 96 k-points, 768-point k-mesh for the density of states): 5.3 min on 16 vCPUs (Intel Xeon).", "Together these used 9.5 vCPU-hours."]}}